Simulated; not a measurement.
{"property": "hyperfine couplings of a paramagnetic defect, as ESR and ENDOR would see them", "host": "β-Ga₂O₃", "formula": "Ga2O3", "defect": "In on a site of Ga next to Li on a site of Ga", "symbol": "In_Ga–Li_Ga", "charge": -1, "spin_S": "1/2", "lies_on": "site 1 of Ga's 2 kinds (4 O at a mean 1.84 Å in the crystal) and site 2 of Ga's 2 kinds (6 O at a mean 2.00 Å in the crystal)", "method": "Every coupling is calculated by DFT, and not measured, in the plane-wave PAW program VASP 6.6.1 (a patched build), with the tensors as in Szász, Hornos, Marsman and Gali (Phys. Rev. B 88, 075202). Each is under its method's name: the screened hybrid HSE06; DD-PBE0, an unscreened hybrid with a share of 1/ε∞ = 0.265 of exact exchange (with ε∞ from r²SCAN in our DFT code); the meta-GGA r²SCAN; or the GGA PBEsol. With less exact exchange a trapped carrier tends to spread further. The cell has 170 sites, on r²SCAN's lattice from our DFT code, with the Γ point alone, a cutoff of 435 eV and the PAW files Ga_d_GW, In_d, Li_sv_GW and O. The starting structure and the spin came from an earlier search over sites, shapes and spins, in r²SCAN and HSE06 in our DFT code. HSE06 relaxed it at that spin, aiming at forces under 0.05 eV/Å. Each method was then made self-consistent at that one structure and spin, from HSE06's orbitals. The contact term includes VASP's perturbative term for the core's polarisation at O, which VASP finds with a GGA's potential in every method. It leaves out the frozen core's polarisation at Ga and In. The calculation is scalar-relativistic, with no spin–orbit coupling, and so has no g shift and no orbital term. It has no vibrations either. Nuclear spins, moments and abundances are from EasySpin's table, after Stone (IAEA INDC(NDS)-0658 and 0650).", "lab_check": "For nuclei other than transition-metal guests' own, the method passed its check against 73 measured couplings of 45 centres: HSE06's median error in a coupling's size was 7%, with 65 within 30%. DD-PBE0's was 7%, r²SCAN's 10% and PBEsol's 19%. HSE06's median error in 16 measured quadrupole couplings' sizes was 8%, and 58 of 71 centres had the point group of their source's model. Signs weren't checked, and many of the measured values were read from abstracts or from others' tables. Another 8 measured centres have no finished calculation.", "known_error": "In tests in HSE06 on a few centres, the largest coupling of the atom with the most spin changed by up to 7% in a cell twice as large (5 centres, in SiC, AlN, Si₃N₄ and HfO₂), by up to 3% with a higher cutoff and finer grids (9 centres), and by under 1% when relaxed further (10). In the first two of those tests, weaker couplings changed by up to 11% and 6%. All of those were at the Γ point. For five more centres in smaller cells of InGaZnO₄, In₂O₃ and ZnO, three of them at a mean-value point, the higher cutoff and finer grids changed none by over 4%. In narrower gaps the spin reaches further, and the errors are larger: for Se⁺ in Si, in PBEsol, 512 sites on a mesh changed the nearest Si's coupling by about 20%, and a weaker one by over a factor of two. Each PAW file was tested on a few small radicals or free ions, against all-electron X2C in PySCF in the same functional, with the coupling's operator by our own code. Each isotope below has VASP's error in a for the worst test with s-like spin, and for the worst with pure p or d spin, whose a comes from polarisation alone, where there was such a test. Those errors are percentages of the all-electron HSE06 value, and a positive one lies on the side away from zero. With p or d spin, much of r²SCAN's and PBEsol's difference from HSE06 in a is this error in the core's treatment, so b and the atoms' spins compare the functionals more fairly. The field gradients weren't tested in that way. Quadrupole couplings of B, Zn, Ga, Ge and In may be somewhat off. Searching 61 defects again, with three times the random moves, found a lower state at 7 of their 183 stable charges (4%).", "definitions": "Couplings are for H = S·A·I, with the state's whole spin S, and include the sign of the isotope's magnetic moment. The isotropic part a is the contact term. The axial part b is half of the dipolar principal value of largest size, so an axial tensor has a + 2b along its axis and a − b across it. At g = 2, 28.0 MHz splits a line by 1 mT. Vzz is the electric field gradient's principal value of largest size, and η is |Vxx − Vyy|/|Vzz|. In the methods other than HSE06, b and Vzz are from the principal values whose axes lie nearest to HSE06's. An atom's spin is the net spin, in electrons, of all the space that is nearer to it than to any other atom, so a vacancy's is shared among its neighbours. The parts by angular momentum are those within its PAW sphere, which misses much of a diffuse orbital and can take in some of a neighbour's. Places are in Å from the defect's middle. They and the axes are in the Cartesian frame of the primitive cell below. A small v is a vacancy.", "notes": ["The quadrupole coupling of Li may be somewhat too large. "], "structure_in_HSE06": {"in_words": "One In lies on a 6-fold site of Ga, with 6 O at 2.06 to 2.21 Å. One Li lies on a 4-fold site of Ga, with 4 O at 1.83 to 2.00 Å. Those two atoms are 3.50 Å apart.", "atoms_as_element_x_y_z_spin": ["In 0.06 0.76 1.57 0.00", "Li -0.06 -0.76 -1.57 0.00", "O -1.07 -2.29 -1.59 0.05", "O -1.06 0.78 -1.54 0.01", "O 1.40 -0.76 -2.72 0.00", "O 0.42 -1.00 0.36 0.90", "O -1.97 0.75 1.26 0.00", "O 0.49 2.42 0.39 0.00", "O 2.07 0.72 2.33 0.01", "O -0.05 2.36 3.08 0.00", "O -0.06 -0.86 3.07 0.00"]}, "spin_on_all_atoms_by_element": {"HSE06": {"Ga": -0.01, "In": 0.0, "Li": 0.0, "O": 1.02}, "DD-PBE0": {"Ga": -0.01, "In": 0.0, "Li": 0.0, "O": 1.02}, "r²SCAN": {"Ga": -0.01, "In": -0.01, "Li": 0.0, "O": 1.02}, "PBEsol": {"Ga": -0.01, "In": 0.0, "Li": 0.0, "O": 1.01}}, "isotopes": {"¹¹⁵In": {"I": "9/2", "γ/2π_MHz/T": 9.386, "Q_barn": 0.77, "natural_abundance_percent": 95.71, "tests_on_radicals": {"with s-like spin": {"all_electron_a_in_HSE06_MHz": 3007, "VASP's_error_percent": {"HSE06": -3, "r²SCAN": 0, "PBEsol": 1}}, "with pure p spin": {"all_electron_a_in_HSE06_MHz": -489, "VASP's_error_percent": {"HSE06": -3, "r²SCAN": 2, "PBEsol": -2}}, "VASP's_error_in_b_in_HSE06_percent": 0}}, "⁷Li": {"I": "3/2", "γ/2π_MHz/T": 16.548, "Q_barn": -0.04, "natural_abundance_percent": 92.41, "tests_on_radicals": {"with s-like spin": {"all_electron_a_in_HSE06_MHz": 385, "VASP's_error_percent": {"HSE06": -5, "r²SCAN": -7, "PBEsol": -4}}}}, "¹⁷O": {"I": "5/2", "γ/2π_MHz/T": -5.774, "Q_barn": -0.0256, "natural_abundance_percent": 0.038, "tests_on_radicals": {"with s-like spin": {"all_electron_a_in_HSE06_MHz": -275, "VASP's_error_percent": {"HSE06": 3, "r²SCAN": 15, "PBEsol": 6}}, "with pure p spin": {"all_electron_a_in_HSE06_MHz": -58.8, "VASP's_error_percent": {"HSE06": 5, "r²SCAN": 69, "PBEsol": 19}}, "VASP's_error_in_b_in_HSE06_percent": 2}}, "⁶⁹Ga": {"I": "3/2", "γ/2π_MHz/T": 10.248, "Q_barn": 0.171, "natural_abundance_percent": 60.108, "tests_on_radicals": {"with s-like spin": {"all_electron_a_in_HSE06_MHz": 1783, "VASP's_error_percent": {"HSE06": -1, "r²SCAN": -3, "PBEsol": 0}}, "with pure p spin": {"all_electron_a_in_HSE06_MHz": -310, "VASP's_error_percent": {"HSE06": 22, "r²SCAN": 31, "PBEsol": 5}}, "VASP's_error_in_b_in_HSE06_percent": -2}}}, "about_the_shells": "No symmetry was imposed on the runs. The approximate point group has those of the crystal's operations that keep the nearby atoms within 0.07 Å (0.2 Å in a flexible network, if its bonds match), and the main spins and their couplings within 15%, in HSE06 or on a mesh if one was run. Spins and tensors are averaged over it, since the supercell and its k-point often have less symmetry than the defect. Where they split like nuclei by more than that, the group found is too low. A shell is the nuclei of one element that lie about as far from the defect's middle and whose principal values match within about 5% of the largest, by symmetry or by chance. Its values are their mean, and its place, neighbours and axis are those of one of them. Only the defect's own atoms, those with the most spin and the most strongly coupled are given, and none that lies nearly as close to the defect's image in the next cell. The values are for one frozen structure, whose spin can be gathered on fewer atoms than ESR finds. A real centre that hops or tunnels between like distortions shows their average, and one on another of the host's sites may differ.", "approximate_point_group": "C1", "shells": [{"nucleus": "¹¹⁵In", "count": 1, "role": "the defect's own", "place_Å": "0.06 0.76 1.57", "from_the_nearest_atom_with_the_most_spin_Å": 2.17, "neighbours": "6 O at 2.06 to 2.21 Å", "spin_on_each_atom": {"HSE06": -0.004, "DD-PBE0": -0.004, "r²SCAN": -0.005, "PBEsol": -0.004}, "spin_in_its_sphere_in_HSE06": {"s": -0.004, "p": -0.006, "d": 0.001}, "isotropic_a_MHz": {"HSE06": -101, "DD-PBE0": -98.8, "r²SCAN": -105, "PBEsol": -110}, "axial_b_MHz": {"HSE06": -3.21, "DD-PBE0": -3.25, "r²SCAN": -2.99, "PBEsol": -2.12}, "principal_values_in_HSE06_MHz": [-107, -98.5, -96.9], "axis_of_b_in_HSE06": "-0.16 0.76 0.63", "quadrupole_coupling_eQVzz/h_MHz": {"HSE06": 166, "DD-PBE0": 167, "r²SCAN": 151, "PBEsol": 142}, "η_in_HSE06": 0.07}, {"nucleus": "⁷Li", "count": 1, "role": "the defect's own", "place_Å": "-0.06 -0.76 -1.57", "from_the_nearest_atom_with_the_most_spin_Å": 2.0, "neighbours": "4 O at 1.83 to 2.00 Å", "spin_on_each_atom": {"HSE06": -0.001, "DD-PBE0": -0.001, "r²SCAN": -0.003, "PBEsol": -0.003}, "spin_in_its_sphere_in_HSE06": {"p": -0.001}, "isotropic_a_MHz": {"HSE06": -2.74, "DD-PBE0": -2.66, "PBEsol": -2.81}, "axial_b_MHz": {"HSE06": 3.03, "DD-PBE0": 3.07, "r²SCAN": 2.52, "PBEsol": 1.74}, "principal_values_in_HSE06_MHz": [-6.01, -5.52, 3.31], "axis_of_b_in_HSE06": "0.16 -0.12 0.98", "quadrupole_coupling_eQVzz/h_MHz": {"HSE06": -0.22, "DD-PBE0": -0.22, "r²SCAN": -0.2, "PBEsol": -0.15}, "η_in_HSE06": 0.11}, {"nucleus": "¹⁷O", "count": 1, "role": "the one with the most spin in HSE06", "place_Å": "0.42 -1.00 0.36", "neighbours": "1 Ga at 1.98 Å, 1 Li at 2.00 Å and 1 In at 2.17 Å", "spin_on_each_atom": {"HSE06": 0.899, "DD-PBE0": 0.908, "r²SCAN": 0.795, "PBEsol": 0.61}, "spin_in_its_sphere_in_HSE06": {"s": 0.012, "p": 0.708}, "isotropic_a_MHz": {"HSE06": -45.1, "DD-PBE0": -46.4, "r²SCAN": -91.1, "PBEsol": -20.7}, "core's_part_of_a_in_HSE06_MHz": 113, "axial_b_MHz": {"HSE06": -132, "DD-PBE0": -133, "r²SCAN": -118, "PBEsol": -88.0}, "principal_values_in_HSE06_MHz": [-308, 87.4, 85.4], "axis_of_b_in_HSE06": "0.97 0.05 0.22", "quadrupole_coupling_eQVzz/h_MHz": {"HSE06": -14.4, "DD-PBE0": -14.6, "r²SCAN": -12.3, "PBEsol": -7.88}, "η_in_HSE06": 0.17}, {"nucleus": "⁶⁹Ga", "count": 1, "place_Å": "0.07 -2.41 1.70", "from_the_nearest_atom_with_the_most_spin_Å": 1.98, "neighbours": "6 O at 1.92 to 2.07 Å", "spin_on_each_atom": {"HSE06": -0.007, "DD-PBE0": -0.007, "r²SCAN": -0.007, "PBEsol": -0.005}, "spin_in_its_sphere_in_HSE06": {"s": -0.004, "p": -0.007}, "isotropic_a_MHz": {"HSE06": -71.3, "DD-PBE0": -70.8, "r²SCAN": -71.8, "PBEsol": -68.3}, "axial_b_MHz": {"HSE06": -0.75, "DD-PBE0": -0.76, "r²SCAN": -0.98, "PBEsol": -0.74}, "principal_values_in_HSE06_MHz": [-72.8, -70.7, -70.4], "axis_of_b_in_HSE06": "0.33 0.83 -0.46", "quadrupole_coupling_eQVzz/h_MHz": {"HSE06": -5.11, "DD-PBE0": -5.12, "r²SCAN": -5.45, "PBEsol": -7.19}, "η_in_HSE06": 0.96}, {"nucleus": "¹⁷O", "count": 1, "place_Å": "-1.07 -2.29 -1.59", "from_the_nearest_atom_with_the_most_spin_Å": 2.77, "neighbours": "2 Ga at 1.78 to 1.84 Å and 1 Li at 1.83 Å", "spin_on_each_atom": {"HSE06": 0.046, "DD-PBE0": 0.041, "r²SCAN": 0.104, "PBEsol": 0.166}, "spin_in_its_sphere_in_HSE06": {"s": 0.001, "p": 0.041}, "isotropic_a_MHz": {"HSE06": -8.39, "DD-PBE0": -8.29, "r²SCAN": -16.2, "PBEsol": -10.2}, "core's_part_of_a_in_HSE06_MHz": 6.66, "axial_b_MHz": {"HSE06": -8.13, "DD-PBE0": -7.37, "r²SCAN": -16.9, "PBEsol": -25.2}, "principal_values_in_HSE06_MHz": [-24.6, -0.3, -0.24], "axis_of_b_in_HSE06": "0.23 0.46 0.86", "quadrupole_coupling_eQVzz/h_MHz": {"HSE06": -5.59, "DD-PBE0": -5.63, "r²SCAN": -4.91, "PBEsol": -4.39}, "η_in_HSE06": 0.66}, {"nucleus": "¹⁷O", "count": 1, "place_Å": "-1.83 -2.28 1.30", "from_the_nearest_atom_with_the_most_spin_Å": 2.76, "neighbours": "3 Ga at 1.85 to 1.95 Å", "spin_on_each_atom": {"HSE06": 0.018, "DD-PBE0": 0.017, "r²SCAN": 0.017, "PBEsol": 0.012}, "spin_in_its_sphere_in_HSE06": {"s": 0.001, "p": 0.016}, "isotropic_a_MHz": {"HSE06": -2.96, "DD-PBE0": -3.24, "r²SCAN": -1.34, "PBEsol": 0.96}, "core's_part_of_a_in_HSE06_MHz": 2.7, "axial_b_MHz": {"HSE06": -3.67, "DD-PBE0": -3.62, "r²SCAN": -3.51, "PBEsol": -2.36}, "principal_values_in_HSE06_MHz": [-10.3, 0.76, 0.66], "axis_of_b_in_HSE06": "0.75 0.47 -0.46", "quadrupole_coupling_eQVzz/h_MHz": {"HSE06": 7.08, "DD-PBE0": 7.07, "r²SCAN": 6.94, "PBEsol": 7.03}, "η_in_HSE06": 0.09}, {"nucleus": "⁶⁹Ga", "count": 1, "place_Å": "-0.05 -3.73 -1.30", "from_the_nearest_atom_with_the_most_spin_Å": 3.23, "neighbours": "4 O at 1.78 to 1.88 Å", "spin_on_each_atom": {"HSE06": -0.001, "DD-PBE0": -0.001, "r²SCAN": -0.001, "PBEsol": -0.001}, "spin_in_its_sphere_in_HSE06": {"p": -0.001}, "isotropic_a_MHz": {"HSE06": -7.71, "DD-PBE0": -7.05, "r²SCAN": -18.8, "PBEsol": -25.1}, "axial_b_MHz": {"HSE06": 0.45, "DD-PBE0": 0.46, "r²SCAN": 0.48, "PBEsol": 0.08}, "principal_values_in_HSE06_MHz": [-8.31, -8.01, -6.8], "axis_of_b_in_HSE06": "0.20 0.76 0.61", "quadrupole_coupling_eQVzz/h_MHz": {"HSE06": 23.6, "DD-PBE0": 23.7, "r²SCAN": 22.3, "PBEsol": 21.6}, "η_in_HSE06": 0.9}, {"nucleus": "⁶⁹Ga", "count": 1, "place_Å": "-2.89 -2.29 -1.91", "from_the_nearest_atom_with_the_most_spin_Å": 4.21, "neighbours": "6 O at 1.84 to 2.12 Å", "spin_on_each_atom": {"HSE06": 0.0, "DD-PBE0": 0.0, "r²SCAN": 0.0, "PBEsol": 0.0}, "isotropic_a_MHz": {"HSE06": -7.05, "DD-PBE0": -6.54, "r²SCAN": -15.9, "PBEsol": -19.6}, "axial_b_MHz": {"HSE06": 0.39, "DD-PBE0": 0.36, "r²SCAN": 0.62, "PBEsol": 0.77}, "principal_values_in_HSE06_MHz": [-7.65, -7.23, -6.27], "axis_of_b_in_HSE06": "1.00 0.02 0.05", "quadrupole_coupling_eQVzz/h_MHz": {"HSE06": -25.2, "DD-PBE0": -25.4, "r²SCAN": -23.6, "PBEsol": -22.8}, "η_in_HSE06": 0.63}], "agreement_between_methods": {"about": "Each is against HSE06. The overlap is 1 − Σ|s − s′|/Σ(|s| + |s′|) over all atoms, and is 1 where their spins are the same. The counts and the mean are over the shells above that have a principal value of 5 MHz or more in HSE06, and the mean is of the changes' sizes, in the principal value whose axis lies nearest to that of HSE06's largest. DD-PBE0 has nearly HSE06's share of exact exchange in this host, so their agreement is little test.", "DD-PBE0": {"overlap_of_the_atoms'_spins": 0.99, "shells_with_the_same_sign_of_a": "8 of 8", "same_strongest_shell": true, "mean_change_in_the_largest_principal_value_percent": 4}, "r²SCAN": {"overlap_of_the_atoms'_spins": 0.89, "shells_with_the_same_sign_of_a": "7 of 7", "same_strongest_shell": true, "mean_change_in_the_largest_principal_value_percent": 56}, "PBEsol": {"overlap_of_the_atoms'_spins": 0.71, "shells_with_the_same_sign_of_a": "7 of 8", "same_strongest_shell": true, "mean_change_in_the_largest_principal_value_percent": 82}}, "host_crystal": {"space_group": "C2/m", "primitive_cell_Å": ["0.0000 3.0398 0.0000", "-1.3888 0.0000 5.6410", "6.1283 -1.5199 0.0022"], "supercell_matrix": [[-2, -2, -1], [-4, 1, 0], [1, -1, -2]], "nearest_image_Å": 12.6}, "run_times": ["a rough start in PBEsol or PBEsol+U, an HSE06 relaxation, and the couplings in HSE06 and then in the three other methods, in VASP (170 atoms): 5,814 s on 32 vCPUs (Intel Xeon)."]}